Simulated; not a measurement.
{"title": "Electromigration: the electrons' wind on Al as it jumps into a vacancy of CuAl2", "method": "Plane-wave PAW DFT, at 570 eV with a Fermi–Dirac smearing of 0.1 eV and no spin–orbit coupling, in a cell of 96 sites at the cold lattice. r²SCAN relaxed this named jump's ends, from shaken starts, and its path, by a nudged elastic band of five images that also tried three routes to the side, and searched its start and top for lower electronic states. Other routes through the crystal weren't searched here. On a spline through that band, and with no further relaxation, 9 images (half of them by symmetry) gave self-consistent Hamiltonians on 4×4×4 k-points, which the program projected on s, p and d orbitals on 2×2×2. The highest energy is that of a parabola through the top three. The wind is from our own script, and not from that program. It sets each Hamiltonian into the infinite crystal, solves for the scattered waves at the Fermi level (broadened by 0.06 eV) to all orders, fills them as a current would with one relaxation time for all, and sums their work on the atom and its yielding neighbours. Between images it interpolates the Hamiltonians by a cubic, and takes more points of that wherever the force peaks. PBEsol, RPBE and LAK take the same path, scaled to each one's own volume of the crystal, and start from the same spin state. This is a jump in the bulk, whereas atoms in a thin line mostly move along its boundaries and faces. LAK's energies aren't given.", "our tests": "From cells of 64 sites to ones of 108 or 125, r²SCAN's K changed by 1 to 11% for the own atoms of Al, Cu and Mo, by 9 µΩ·cm (over half of a value near zero) for Rh's, and by 40% for Ni in NiAl. From about 100 sites to twice as many, it changed by 7% for that jump and by 4% for one of Al in CuAl2. Twice as many images changed it by 2% or less for Mn in Cu and Nb in Al3Nb, by 3 and 12 µΩ·cm (17% and nearly all, of values near zero) for Ir in IrAl and Rh in RhSi, and by 6 to 48% for Co in Cu, Rh, Ir, W and Co2Si, whose electronic state seems to switch on the way. A band of 11 images changed it by at most 5% in five crooked jumps, and twice the broadening raised Mo's by 11%. On unrelaxed jumps in PBEsol, a rough second route through the program's own linear response gave the force at the top within about 15% in Cu and Al and 35% in Mo. The single relaxation time is untested, and matters most where electrons and holes nearly cancel.", "lab check": "This method missed its lab check. Against 14 firmly measured effective charges times resistivities, nearly all in noble or simple metals, the main method had the wrong sign in 1 (sodium, whose cold cell distorted), and erred by a factor of 1.7 on average, with a wrong sign counted as tenfold. Against 14 less certain ones it had the wrong sign in 4, and the factor was 3.3. In transition metals its sign was wrong in 3 of 4. Most measurements include the direct force, and laboratories differ severalfold. We found none for Ru, Mo, Rh, Ir, W or a compound.", "host": {"formula": "CuAl2", "structure": "θ phase", "space group": "I4/mcm (140)", "a, b and c in r²SCAN, Å": [6.001, 6.001, 4.8]}, "jump": {"sites": "from the Al site to another", "length, Å": 2.7, "in units of a, b and c": [-0.32, -0.32, 0.0], "its path, in r²SCAN": "With its copies this jump leads only among a few sites, so it carries no matter by itself."}, "result": {"about": "K is the current's work over the whole jump, divided by the jump's length, the charge e and the current density. It's negative where the atom is pushed along the electrons' flow, towards the anode, and K over the metal's resistivity is the wind's part of this jump's effective charge Z*. The field's direct force isn't in it. An element's measured Z* combines all the jumps that carry it through the crystal, and a solute's also has the flow of vacancies around it.", "the wind's coefficient K, in µΩ·cm, for a current along the jump": {"r²SCAN": -54, "PBEsol": -57, "RPBE": -74, "LAK": -61}, "K with the Fermi level 0.05 eV lower and higher, in r²SCAN": [-56, -53], "direction": "As calculated, with the current along the jump, the wind pushes it along the electrons' flow in each method, and their range is 33% of their mean.", "the size of its mean force at 10 MA/cm², in r²SCAN, eV/µm": 0.054, "the highest energy over the start, with no current, eV": {"r²SCAN": 0.53, "PBEsol": 0.47, "RPBE": 0.42}, "rates": {"about": "The common logarithm of (kT/h) exp(−E/kT), per second, for this jump once the vacancy is there, with the highest energy as E. The prefactor is assumed, so it may be a power of ten or two off. In our tests, larger cells changed such barriers by up to 7%, or by up to about 2.5 powers of ten at 105 °C.", "105 °C": {"r²SCAN": 5.8, "PBEsol": 6.6, "RPBE": 7.3}, "400 °C": {"r²SCAN": 9.2, "PBEsol": 9.6, "RPBE": 10.0}}}, "along the path, in r²SCAN": {"the atom's progress along the jump at each image, Å": [0.0, 0.33, 0.67, 1.01, 1.35, 1.69, 2.03, 2.37, 2.71], "energy at each image, eV": [0.0, 0.06, 0.24, 0.44, 0.53, 0.44, 0.24, 0.06, 0.0], "K in each stretch between images, µΩ·cm": [5, -19, -77, -123, -123, -77, -19, 5], "its nearest atoms in r²SCAN, Å": {"at the start": ["4 Cu at 2.54", "2 Al at 2.87"], "at the top": ["4 Al at 2.80", "2 Al at 2.93", "8 Cu at 3.21"]}, "the whole defect's resistivity, µΩ·cm per at.%": {"by our script, with Ziman's formula, along the jump": {"at the start": 7.6, "at the middle image": 9.04}, "at the start, as a mean over directions": {"by that formula": 6.92, "by the program's own solver, in r²SCAN": 6.68}}}, "series": ["The electrons' wind on the host atoms in conductors for wiring"], "structures, in r²SCAN": {"crystal": {"primitive vectors, Å": [[0.0, 0.0, -4.8004], [3.0007, -3.0007, -2.4002], [-3.0007, -3.0007, 2.4002]], "atoms, Å": ["Cu 0 0 -1.2001", "Cu 0 0 -3.6003", "Al 0.9557 -2.045 -2.4002", "Al -0.9557 -3.9564 -2.4002", "Al -0.9557 -2.045 0", "Al 0.9557 -3.9564 -4.8004"], "supercell, in primitive vectors": [[0, 2, 2], [-2, 2, -2], [-3, 0, -2]]}, "the jump's two sites, Å": [[0.9557, -2.045, -2.4002], [-0.9557, -3.9564, -2.4002]], "the atom and its nearest at the start, from its first site": ["Al 0.002 0.002 -0.001", "Cu 2.026 -0.956 -1.201", "Cu -0.956 2.026 -1.201", "Cu 2.03 -0.958 1.2", "Cu -0.958 2.03 1.2", "Al 1.098 1.098 2.415", "Al 1.101 1.101 -2.419", "Al -0.017 -1.92 2.394", "Al -1.924 -0.023 -2.393", "Al -1.92 -0.017 2.394", "Al -0.023 -1.924 -2.393", "Al 1.084 2.998 -0.002", "Al 2.998 1.084 -0.002", "Al 1.079 -3.018 0", "Al -3.018 1.079 0.001", "Cu 2.029 -0.962 -3.6", "Cu -0.962 2.029 -3.6", "Cu -0.964 2.034 3.6", "Cu 2.034 -0.964 3.6"], "the atom and its nearest at the top, from its first site": ["Al -0.956 -0.956 0", "Al -1.926 0.009 -2.445", "Al -1.92 0.015 2.445", "Al 0.009 -1.926 -2.445", "Al 0.015 -1.92 2.445", "Al 1.114 -3.025 0", "Al -3.025 1.114 0", "Cu 2.02 -0.965 -1.191", "Cu -3.932 -0.946 1.192", "Cu -0.965 2.02 -1.191", "Cu -0.946 -3.932 1.192", "Cu -3.937 -0.946 -1.189", "Cu 2.026 -0.965 1.189", "Cu -0.965 2.026 1.189", "Cu -0.946 -3.937 -1.189", "Al -2.991 -2.991 -2.353", "Al 1.08 1.08 2.353", "Al 1.085 1.085 -2.365", "Al -2.996 -2.996 2.365"]}, "run_times": ["r²SCAN relaxation of the perfect crystal (6 atoms): 16 s on 8 vCPUs (AMD EPYC).", "r²SCAN relaxations and nudged elastic band in the DFT code (95 atoms): 1,300 s on 16 vCPUs (AMD EPYC).", "r²SCAN single points along a jump, with their models in local orbitals, in the DFT code (95 atoms): 2,249 s on 16 vCPUs (Intel Xeon Platinum 8488C).", "PBEsol stresses of the perfect crystal, for its volume, in the DFT code (6 atoms): 25 s on 8 vCPUs (AMD EPYC).", "PBEsol single points along a jump, with their models in local orbitals, in the DFT code (95 atoms): 1,203 s on 16 vCPUs (Intel Xeon 6975P-C).", "RPBE stresses of the perfect crystal, for its volume, in the DFT code (6 atoms): 25 s on 8 vCPUs (AMD EPYC).", "RPBE single points along a jump, with their models in local orbitals, in the DFT code (95 atoms): 2,856 s on 16 vCPUs (Intel Xeon Platinum 8259CL).", "LAK stresses of the perfect crystal, for its volume, in the DFT code (6 atoms): 29 s on 8 vCPUs (AMD EPYC).", "LAK single points along a jump, with their models in local orbitals, in the DFT code (95 atoms): 1,488 s on 16 vCPUs (Intel Xeon 6975P-C).", "r²SCAN residual resistivity in the DFT code (95 atoms): 107 s on 16 vCPUs (AMD EPYC)."]}